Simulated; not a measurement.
{"material": "Ag(111) on N-ended Ti₃AlN(111) (antiperovskite structure)", "family": "metal films on conducting carbides and nitrides", "design": {"metal": "Ag(111)", "substrate": "Ti3AlN(111):N"}, "interface": "Ag(111) on N-ended Ti₃AlN(111) (antiperovskite structure)", "metal_structure": "fcc", "model": "A clean film on a clean face, at 0 K. It is strained to a common cell with at least six of its atoms to a layer, and never to a smaller one or a multiple of that, even where the two lattices match, so it usually meets the face at many different sites. The work of adhesion is the work to part them, or twice the metal's surface energy if that is less. The contact angle follows from it by the Young–Dupré equation.", "method": "r²SCAN+rVV10 with PAW at 450 eV, in the DFT code. The learned potential PET-MAD searched for the face's reconstruction and the film's placing, and DFT relaxed the lowest that it found, with the ceramic's lower half held and the film's outer layers rigid. There is no dipole correction. Each material's crystal and surface energy, and an insulator's band edges, were calculated once beforehand, and aren't among this design's timed runs.", "check_against_measurements": {"summary": "The work of adhesion was compared with published wetting, mostly read at second hand (Samsonov 1980, Xiao 1996, Nicholas 1998, Frage 2002, and others). Nearly all is of liquid drops, whose works were divided by 0.78, the median ratio of the liquids' measured tensions to the calculated surface energies. Only six pairs on these crystals were scored, too few for a verdict. Changes between Ag, Cu, Co and Ni on TiN were 0.89 J/m² off, against 1.68 for predicting none. The one change of substrate was 2.7 J/m² off, against a single doubtful angle for Co on ZrN, so the least change is supported only for a change of metal. On TiN and TiC, Ag, Cu, Co and Sn came out 0.5 to 1.2 J/m² too high. Pairs that reacted in the laboratory or were disputed were left out, though some are allowed here, such as Co on TiC. The angle was not scored, and the height is unchecked. Those six are all on the rock salt structure. Two that were found later, Cu on Mo₂C and Ag on Ti₂SnC, were missed by 0.1 and 0.2 J/m². The second was calculated to wet fully, so its value is just twice silver's surface energy. The other structures are unchecked, as are films of Sb, Bi and compounds.", "properties": {"work of adhesion": {"bar": "missed, with an error in a change of 1.30 J/m² where at most 0.45 was allowed, on 4 independent changes where 8 were needed", "least_change_taken_as_resolved": "1.5 J/m²"}}}, "known_limit": "The work to part is the strained film's, while the metal's surface energy is the unstrained one. The contact angle, the cap on the work of adhesion and any interface energy therefore mix the two, and may be biased where the strain changes the film's area by over 5%, as it does in this cell. The size of that bias wasn't calculated.", "warnings": ["This face's ending names its highest atoms, or an ionic crystal's highest cation, which needn't make up its whole outer plane."], "work_of_adhesion_J_per_m2": 1.93, "work_to_part_J_per_m2": 1.93, "work_to_part_before_sides_relax_J_per_m2": 2.05, "work_to_part_by_PET_MAD_J_per_m2": 1.35, "given_back_as_sides_relax_J_per_m2": {"film": 0.1, "ceramic": 0.02}, "contact_angle_degrees": 56, "metal_surface_energy_J_per_m2": 1.24, "ceramic_surface_energy_mean_of_both_faces_J_per_m2": 2.46, "first_layer_above_highest_ceramic_atom_angstrom": 1.76, "first_layer_to_nearest_ceramic_atom": {"Ag–Ti": {"least_angstrom": 2.79, "mean_angstrom": 2.96, "film_atoms": 13, "film_atoms_near_the_least": 11, "near_means_within_angstrom": 0.35}, "Ag–Al": {"least_angstrom": 2.63, "mean_angstrom": 3.43, "film_atoms": 13, "film_atoms_near_the_least": 3, "near_means_within_angstrom": 0.35}, "Ag–N": {"least_angstrom": 2.17, "mean_angstrom": 2.86, "film_atoms": 13, "film_atoms_near_the_least": 4, "near_means_within_angstrom": 0.35}}, "in_the_top_angstrom_of_a_cell_of_the_bare_face": "1 N, 3 Ti and 1 Al", "area_angstrom2": 87.5, "film_principal_strains": [-0.0323, -0.0323], "angle_as_laid_between_film_shortest_in_plane_bond_and_face_shortest_repeat_degrees": 16.1, "k_mesh": [3, 3, 1], "crystals": ["Ti₃AlN is indexed in Pm-3m, with a = 4.105 Å, as DFT relaxed it. It started from the Materials Project's entry mp-10675, which PET-MAD relaxed first."], "structure_relaxed_by_PET_MAD": {"cell_angstrom": [[8.707, 5.027, 0.0], [-8.707, 5.027, 0.0], [0.0, 0.0, 28.241]], "elements": ["Ti", "Ti", "Ti", "Ti", "Ti", "Ti", "Ti", "Ti", "Ti", "Al", "Al", "Al", "N", "N", "N", "Ti", "Ti", "Ti", "Ti", "Ti", "Ti", "Ti", "Ti", "Ti", "Al", "Al", "Al", "N", "N", "N", "Ti", "Ti", "Ti", "Ti", "Ti", "Ti", "Ti", "Ti", "Ti", "Al", "Al", "Al", "N", "N", "N", "Ti", "Ti", "Ti", "Ti", "Ti", "Ti", "Ti", "Ti", "Ti", "Al", "Al", "Al", "N", "N", "N", "Ag", "Ag", "Ag", "Ag", "Ag", "Ag", "Ag", "Ag", "Ag", "Ag", "Ag", "Ag", "Ag", "Ag", "Ag", "Ag", "Ag", "Ag", "Ag", "Ag", "Ag", "Ag", "Ag", "Ag", "Ag", "Ag", "Ag", "Ag", "Ag", "Ag", "Ag", "Ag", "Ag", "Ag", "Ag", "Ag", "Ag", "Ag", "Ag", "Ag", "Ag", "Ag", "Ag", "Ag", "Ag", "Ag", "Ag", "Ag", "Ag", "Ag", "Ag", "Ag"], "positions_angstrom": [[2.899, 6.698, 5.724], [-2.906, 6.698, 5.724], [-0.003, 1.67, 5.724], [-4.357, 4.186, 5.719], [-1.454, 9.213, 5.719], [1.448, 4.186, 5.719], [1.447, 9.213, 5.721], [4.349, 4.186, 5.721], [-1.456, 4.186, 5.721], [-0.003, 6.699, 5.5], [-5.808, 6.699, 5.5], [5.802, 6.699, 5.5], [2.901, 8.377, 6.836], [-2.904, 8.377, 6.836], [-0.002, 3.35, 6.836], [-0.001, 5.032, 8.025], [-5.806, 5.032, 8.025], [5.804, 5.032, 8.025], [1.446, 7.537, 8.024], [-4.359, 7.537, 8.024], [-1.456, 2.51, 8.024], [-1.448, 7.536, 8.024], [1.455, 2.509, 8.024], [4.358, 7.536, 8.024], [-2.904, 5.026, 7.974], [-0.001, 10.053, 7.974], [2.901, 5.026, 7.974], [0.0, 6.703, 9.207], [2.902, 1.676, 9.207], [-2.902, 1.676, 9.207], [0.01, 8.376, 10.411], [2.904, 3.343, 10.403], [-2.906, 3.353, 10.397], [-1.43, 5.858, 10.42], [1.444, 0.838, 10.391], [4.353, 5.862, 10.414], [1.461, 5.865, 10.385], [-4.357, 5.86, 10.415], [-1.466, 0.84, 10.414], [-5.801, 3.352, 10.363], [5.808, 3.348, 10.376], [0.002, 3.348, 10.385], [-2.883, 5.027, 11.606], [-0.007, 10.068, 11.6], [2.89, 5.009, 11.602], [2.88, 6.636, 12.835], [-2.916, 6.647, 12.85], [0.025, 1.632, 12.86], [-4.279, 4.202, 12.852], [-1.384, 9.201, 12.834], [1.427, 4.229, 12.817], [1.429, 9.271, 12.817], [4.307, 4.221, 12.842], [-1.5, 4.145, 12.844], [-0.013, 6.706, 12.748], [-5.789, 6.725, 12.719], [5.808, 6.669, 12.738], [2.909, 8.372, 13.526], [-2.905, 8.382, 13.69], [0.0, 3.34, 13.792], [7.719, 9.614, 15.658], [5.682, 7.67, 15.263], [3.66, 5.648, 15.386], [10.437, 8.764, 15.632], [5.081, 10.34, 15.391], [2.996, 8.406, 15.692], [9.735, 11.484, 15.265], [2.319, 11.092, 15.26], [0.267, 9.244, 15.378], [7.101, 12.275, 15.468], [8.335, 6.859, 15.704], [-2.384, 10.031, 15.489], [4.335, 12.98, 15.536], [9.286, 9.972, 17.975], [7.243, 8.039, 17.996], [5.243, 6.114, 17.858], [11.976, 9.184, 17.964], [6.587, 10.76, 17.954], [4.594, 8.809, 17.92], [2.573, 6.852, 17.934], [3.903, 11.488, 17.875], [1.885, 9.586, 17.925], [-0.086, 7.641, 17.843], [1.243, 12.271, 17.985], [-0.794, 10.331, 17.974], [5.928, 13.443, 17.927], [10.836, 10.349, 20.388], [8.826, 8.416, 20.388], [6.817, 6.482, 20.388], [4.807, 4.548, 20.388], [8.156, 11.122, 20.388], [6.147, 9.189, 20.388], [4.138, 7.255, 20.388], [5.477, 11.896, 20.388], [3.468, 9.962, 20.388], [1.458, 8.029, 20.388], [2.798, 12.669, 20.388], [0.788, 10.736, 20.388], [-1.221, 8.802, 20.388], [7.71, 9.576, 22.741], [5.7, 7.642, 22.741], [3.691, 5.709, 22.741], [10.389, 8.802, 22.741], [5.031, 10.349, 22.741], [3.021, 8.416, 22.741], [9.719, 11.509, 22.741], [2.351, 11.122, 22.741], [0.342, 9.189, 22.741], [7.04, 12.283, 22.741], [8.38, 6.869, 22.741], [-2.337, 9.962, 22.741], [4.361, 13.056, 22.741]]}, "structure_relaxed_by_DFT": {"cell_angstrom": [[8.707, 5.027, 0.0], [-8.707, 5.027, 0.0], [0.0, 0.0, 28.241]], "elements": ["Ti", "Ti", "Ti", "Ti", "Ti", "Ti", "Ti", "Ti", "Ti", "Al", "Al", "Al", "N", "N", "N", "Ti", "Ti", "Ti", "Ti", "Ti", "Ti", "Ti", "Ti", "Ti", "Al", "Al", "Al", "N", "N", "N", "Ti", "Ti", "Ti", "Ti", "Ti", "Ti", "Ti", "Ti", "Ti", "Al", "Al", "Al", "N", "N", "N", "Ti", "Ti", "Ti", "Ti", "Ti", "Ti", "Ti", "Ti", "Ti", "Al", "Al", "Al", "N", "N", "N", "Ag", "Ag", "Ag", "Ag", "Ag", "Ag", "Ag", "Ag", "Ag", "Ag", "Ag", "Ag", "Ag", "Ag", "Ag", "Ag", "Ag", "Ag", "Ag", "Ag", "Ag", "Ag", "Ag", "Ag", "Ag", "Ag", "Ag", "Ag", "Ag", "Ag", "Ag", "Ag", "Ag", "Ag", "Ag", "Ag", "Ag", "Ag", "Ag", "Ag", "Ag", "Ag", "Ag", "Ag", "Ag", "Ag", "Ag", "Ag", "Ag", "Ag", "Ag", "Ag"], "positions_angstrom": [[2.899, 6.698, 5.724], [-2.906, 6.698, 5.724], [-0.003, 1.67, 5.724], [-4.357, 4.186, 5.719], [-1.454, 9.213, 5.719], [1.448, 4.186, 5.719], [1.447, 9.213, 5.721], [4.349, 4.186, 5.721], [-1.456, 4.186, 5.721], [-0.003, 6.699, 5.5], [-5.808, 6.699, 5.5], [5.802, 6.699, 5.5], [2.901, 8.377, 6.836], [-2.904, 8.377, 6.836], [-0.002, 3.35, 6.836], [-0.001, 5.032, 8.025], [-5.806, 5.032, 8.025], [5.804, 5.032, 8.025], [1.446, 7.537, 8.024], [-4.359, 7.537, 8.024], [-1.456, 2.51, 8.024], [-1.448, 7.536, 8.024], [1.455, 2.509, 8.024], [4.358, 7.536, 8.024], [-2.904, 5.026, 7.974], [-0.001, 10.053, 7.974], [2.901, 5.026, 7.974], [0.0, 6.703, 9.207], [2.902, 1.676, 9.207], [-2.902, 1.676, 9.207], [0.001, 8.378, 10.394], [2.902, 3.346, 10.393], [-2.901, 3.35, 10.39], [-1.44, 5.864, 10.401], [1.443, 0.842, 10.378], [4.358, 5.861, 10.397], [1.458, 5.863, 10.38], [-4.354, 5.86, 10.394], [-1.459, 0.842, 10.398], [-5.805, 3.351, 10.384], [5.806, 3.35, 10.391], [-0.002, 3.351, 10.409], [-2.89, 5.024, 11.599], [-0.004, 10.068, 11.595], [2.896, 5.014, 11.598], [2.9, 6.646, 12.795], [-2.922, 6.66, 12.815], [0.034, 1.622, 12.853], [-4.299, 4.22, 12.815], [-1.392, 9.218, 12.82], [1.469, 4.243, 12.837], [1.416, 9.252, 12.788], [4.316, 4.231, 12.834], [-1.515, 4.185, 12.855], [-0.013, 6.704, 12.713], [-5.799, 6.719, 12.681], [5.811, 6.685, 12.707], [2.906, 8.376, 13.496], [-2.9, 8.382, 13.633], [0.001, 3.353, 13.659], [7.724, 9.608, 15.639], [5.677, 7.672, 15.175], [3.654, 5.654, 15.343], [10.431, 8.777, 15.625], [5.092, 10.341, 15.328], [2.997, 8.418, 15.664], [9.731, 11.495, 15.174], [2.32, 11.101, 15.167], [0.266, 9.259, 15.333], [7.106, 12.274, 15.42], [8.342, 6.873, 15.657], [-2.386, 10.041, 15.455], [4.327, 12.984, 15.5], [9.284, 9.972, 17.93], [7.242, 8.036, 17.94], [5.238, 6.119, 17.803], [11.988, 9.182, 17.926], [6.582, 10.769, 17.91], [4.598, 8.806, 17.874], [2.566, 6.849, 17.883], [3.9, 11.48, 17.812], [1.882, 9.592, 17.879], [-0.08, 7.64, 17.778], [1.242, 12.273, 17.932], [-0.799, 10.328, 17.924], [5.931, 13.443, 17.855], [10.836, 10.349, 20.305], [8.826, 8.415, 20.305], [6.817, 6.482, 20.305], [4.808, 4.548, 20.305], [8.156, 11.122, 20.305], [6.147, 9.189, 20.305], [4.138, 7.255, 20.305], [5.477, 11.896, 20.305], [3.468, 9.962, 20.305], [1.458, 8.029, 20.305], [2.798, 12.669, 20.305], [0.789, 10.736, 20.305], [-1.221, 8.802, 20.305], [7.71, 9.575, 22.658], [5.701, 7.642, 22.658], [3.691, 5.708, 22.658], [10.389, 8.802, 22.658], [5.031, 10.349, 22.658], [3.021, 8.415, 22.658], [9.719, 11.509, 22.658], [2.352, 11.122, 22.658], [0.342, 9.189, 22.658], [7.04, 12.282, 22.658], [8.38, 6.868, 22.658], [-2.337, 9.962, 22.658], [4.361, 13.056, 22.658]]}, "run_times": ["search of a film's placings with PET-MAD (112 atoms): 93 s on 16 vCPUs (AMD EPYC).", "r²SCAN+rVV10 relaxation of a slab, 5 runs (52 to 112 atoms): 70 to 297 s each on 16 vCPUs (AMD EPYC, Intel Xeon)."]}